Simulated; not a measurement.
{"fragment": "SiCl3N(C(CH3)(NCH(CH3)2))(CH(CH3)2)", "formula": "SiC8H17N2Cl3", "face": "NiSi(010)", "about": "Part of a network of reactions for the thermal atomic layer deposition of NiSi on itself. The slab was cut from the crystal at rev-vdW-DF2's lattice (a = 5.156, b = 3.364, c = 5.600 Å), and is 6.7 Å thick, with its lowest 40% of atoms held and Ni and Si outermost. In rev-vdW-DF2 its surface energy is 16% above that of the lowest face that was tried, (111), at chemical potentials midway between those of the film's equilibria with its two neighbouring solids. In rev-vdW-DF2's tests of this slab with Cl, CO and an adatom, a finer k-mesh than the energies' moved an energy of adsorption by up to 0.01 eV (0.9%), a wider cell (where the site was the same) by 0.05 eV (3.9%), and more held layers by 0.03 eV (2.3%), where the percentages are of those energies' mean size. Large adsorbates in the wide cell also shift the top atoms sideways, by up to 0.5 Å, which those tests don't cover. ", "method": "Plane-wave PAW DFT. rev-vdW-DF2 made the structures and vibrations, from starts that learned potentials proposed, and r²SCAN+rVV10, optB88-vdW and RPBE are single points on those structures. optB88-vdW is close kin to rev-vdW-DF2, so their agreement shows little, and RPBE has no dispersion, so it binds large fragments too weakly. A star marks what is adsorbed. Each fragment is alone in its cell on a clean face, where a film that grows is crowded and rough. Energies are electronic, with no zero-point energy unless they say so. The slab is Ni60Si60, with its lowest 48 atoms held, in a cell of 1.73 nm² by 25 Å, with a dipole correction. Its k-mesh is 2×2 shifted for structures and 3×3 shifted for energies, which are extrapolated from a Gaussian smearing of 0.2 eV. Each energy had a search for lower electronic states. rev-vdW-DF2's also tested for a magnet, and the other methods have spin only where it found one. Free molecules and solids were relaxed in rev-vdW-DF2 too, in cells and meshes of their own, and each method has one cutoff for them and the slab. Atoms count as bonded within 1.22 times the sum of their covalent radii plus 0.1 Å, and hollows of different stacking aren't told apart. Wavenumbers are with the slab held still, so by the reduced mass the stretch of a bond to one of its atoms is too low, by up to about half where that atom is much the lighter.", "search": "The learned potential PET-MAD relaxed 112 starts, which were made by bringing the free molecule down onto the face, so a form that lies behind a barrier isn't among them. It then tried 96 changes to the lowest. Another learned potential relaxed 144 more starts. DFT relaxed 4 of the proposed structures.", "known_errors": ["Against 9 binding energies of H, O and small molecules on Ru, Rh and Ir, derived from measurements, the mean absolute error was 0.33 eV (29% of the mean size) in rev-vdW-DF2, 0.49 (43%) in r²SCAN+rVV10, 0.33 (29%) in optB88-vdW and 0.29 (25%) in RPBE. In rev-vdW-DF2, all of them were too strong. RPBE's error is mostly that of NH₃ and two alkanes, which it binds too weakly or not at all. In rev-vdW-DF2, 7 differences between them of over 0.2 eV (0.61 on average) were 25% off, and 100% had the right sign. So rev-vdW-DF2 missed our pass mark (0.2 eV and 25%, with differences under 50% off and 85% right in sign). Trends between faces are barely tested. No measured case had a halogen, a precursor or a large ligand, or was on Mo or a compound.", "A random 75 early fragments were searched again, about three times as hard and from another seed. In rev-vdW-DF2 that found a state over 0.1 eV lower (3% of a mean formation energy) in 6 of them, by at most 0.8 eV. The larger ones among them had had about 50 to 65 starts on PET-MAD, where later ones have 112."], "adsorption_energy_eV": {"reaction": "SiCl3N(C(CH3)(NCH(CH3)2))(CH(CH3)2)(g) → SiCl3N(C(CH3)(NCH(CH3)2))(CH(CH3)2)*", "rev-vdW-DF2": -1.31, "r²SCAN+rVV10": -1.63, "optB88-vdW": -1.42, "signs": "differ, but only by RPBE's"}, "formation_energy_eV": {"reaction": "8 CH4(g) + 2 NH3(g) + SiH4(g) + 3 HCl(g) → SiCl3N(C(CH3)(NCH(CH3)2))(CH(CH3)2)* + 14 H2(g)", "rev-vdW-DF2": 2.41, "r²SCAN+rVV10": 2.88, "optB88-vdW": 2.11, "RPBE": 6.79, "range": "4.68 eV, 132% of their mean size (0.77 eV without RPBE)", "signs": "agree"}, "desorption": {"about": "Whole, by detailed balance with an ideal gas, assuming that every collision sticks with no barrier, on 15 sites a nm². It may react sooner. The adsorbate's atoms vibrate harmonically on a rigid slab, with imaginary modes and those under 50 cm⁻¹ raised to that, which understates the entropy of what is loosely bound.", "°C": [200, 300, 400], "rev-vdW-DF2_zero_point_change_on_adsorbing_eV": -0.04, "free_energy_of_adsorption_at_10_Pa_eV": {"rev-vdW-DF2": [0.23, 0.56, 0.88], "r²SCAN+rVV10": [-0.09, 0.24, 0.56], "optB88-vdW": [0.12, 0.44, 0.77]}, "log10_rate_constant_per_s": {"rev-vdW-DF2": [6.2, 8.6, 10.2], "r²SCAN+rVV10": [2.7, 5.7, 7.8], "optB88-vdW": [4.9, 7.6, 9.4], "range": [3.5, 2.9, 2.4]}, "unbound_at_this_structure_or_too_weakly_bound_for_a_rate_in": ["RPBE"]}, "in_rev-vdW-DF2": {"bonded": "C to 1 Si; N to 1 Si", "bonds_to_the_slab_Å": {"C5–Si(s)": [2.08], "N6–Si(s)": [1.76]}, "own_bonds_Å": {"C1–C5": 1.53, "C5–N6": 1.5, "N6–C7": 1.49, "C7–C9": 1.53, "C7–C13": 1.53, "C5–N17": 1.49, "N17–C18": 1.5, "C18–C20": 1.53, "C18–C24": 1.53, "N17–Si28": 1.73, "Si28–Cl29": 2.06, "Si28–Cl30": 2.06, "Si28–Cl31": 2.07}, "bader_charge_e": -1.28, "bader_charges_e": {"C1": -0.03, "C5": 0.11, "N6": -1.35, "C7": 0.32, "C9": 0.01, "C13": 0.01, "N17": -1.43, "C18": 0.32, "C20": -0.01, "C24": 0.02, "Si28": 2.9, "Cl29": -0.73, "Cl30": -0.74, "Cl31": -0.73}, "work_function_eV": {"clean": 5.02, "with_it": 4.71}, "largest_move_of_a_slab_atom_Å": 0.49, "wavenumbers_cm-1": "19 27 39 54 68 89 91 106 114 128 141 163 172 191 195 208 214 218 222 229 256 266 271 285 320 356 397 416 424 458 464 479 523 536 553 567 625 669 827 842 859 886 899 903 911 925 937 958 1018 1043 1069 1095 1107 1109 1136 1152 1157 1279 1286 1311 1334 1339 1342 1354 1359 1365 1391 1406 1415 1418 1426 1432 1437 1441 1444 1454 2797 2858 2889 2901 2914 2947 2953 2961 2975 2977 2989 3014 3024 3026 3033 3035 3057", "poses_and_their_eV_above_it_on_the_structures_mesh": [["C to 1 Si; N to 1 Si", 0.0], ["C to 1 Si; N to 1 Si", 0.05]], "structure_Å": "C1 0.00 0.00 2.30; H2 0.54 0.61 1.55; H3 0.45 0.28 3.26; H4 -1.06 0.29 2.30; C5 0.22 -1.48 1.97; N6 1.68 -1.73 1.76; C7 2.56 -1.56 2.96; H8 1.89 -1.66 3.83; C9 3.62 -2.65 3.06; H10 4.08 -2.64 4.06; H11 4.43 -2.49 2.32; H12 3.20 -3.65 2.87; C13 3.24 -0.19 3.01; H14 3.93 -0.07 2.15; H15 2.53 0.65 2.99; H16 3.84 -0.10 3.93; N17 -0.33 -2.33 3.06; C18 -0.42 -3.79 2.73; H19 0.00 -3.84 1.71; C20 -1.86 -4.29 2.67; H21 -2.34 -4.32 3.66; H22 -2.48 -3.67 2.00; H23 -1.88 -5.33 2.28; C24 0.47 -4.69 3.59; H25 0.57 -5.67 3.09; H26 1.47 -4.26 3.72; H27 0.04 -4.86 4.59; Si28 -1.10 -1.70 4.48; Cl29 -1.58 -3.16 5.84; Cl30 -2.87 -0.73 4.06; Cl31 0.06 -0.41 5.60; Si(s) -0.85 -1.79 0.21; Si(s) 2.37 -1.78 0.15"}, "run_times": ["a search for a fragment's poses with the learned potential PET-MAD (151 atoms): 3,042 s on 16 vCPUs (Intel Xeon).", "relaxations with a learned potential, and not DFT (151 atoms): 35 s on one shared H100.", "rev-vdW-DF2 relaxation of a slab, 5 runs (120 to 151 atoms): 128 to 1,097 s each on 16 vCPUs (AMD EPYC, Intel Xeon).", "rev-vdW-DF2 single point on a slab, with a search for lower electronic states, 3 runs (120 to 151 atoms): 95 to 1,281 s each on 16 vCPUs (Intel Xeon).", "r²SCAN+rVV10 single point on a slab, with a search for lower electronic states, 2 runs (120 to 151 atoms): 398 to 472 s each on 16 vCPUs (AMD EPYC, Intel Xeon).", "optB88-vdW single point on a slab, with a search for lower electronic states, 2 runs (120 to 151 atoms): 124 to 148 s each on 16 vCPUs (AMD EPYC, Intel Xeon).", "RPBE single point on a slab, with a search for lower electronic states, 2 runs (120 to 151 atoms): 99 to 119 s each on 16 vCPUs (AMD EPYC, Intel Xeon).", "rev-vdW-DF2 force constants of an adsorbate by finite differences in the DFT code, 6 runs (151 atoms): 867 to 3,163 s each on 16 vCPUs (AMD EPYC, Intel Xeon)."]}